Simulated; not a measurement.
{"formula": "Ca4Ag5Au2", "space_group": "P2/m", "property": "electric field gradients and quadrupole couplings", "method": {"name": "r²SCAN", "program": "dft", "known_error": "These runs use's own PAW data, which differ from the ground state's."}, "notes": ["The gradients are for atoms at rest. Vzz is the tensor's principal value of largest size. A coupling is the size of eQVzz/h, for the isotope's tabulated quadrupole moment Q (Stone, IAEA, INDC(NDS)-0833, 2021). A site's number counts its element's sites in the structure's order.", "Spin–orbit coupling is left out, which can move the gradients at and beside Au. In our tests it moved some heavy elements' by next to nothing, and Bi's in Bi₂Se₃ by over half."], "caution": "Some of these results are doubtful; see the notes after them.", "structure": {"cell": {"a": 7.295, "b": 4.098, "c": 8.74, "beta": 94.72}, "sites": [["Ca", "2m", 0.2612, 0, 0.5843], ["Ca", "2m", 0.2832, 0, 0.1264], ["Ag", "1b", 0, 0.5, 0], ["Ag", "2n", 0.0287, 0.5, 0.327], ["Ag", "2n", 0.3415, 0.5, 0.8689], ["Au", "2n", 0.4116, 0.5, 0.3552]], "relaxed_in": "r²SCAN", "starting_structure": "a calculated one from the Alexandria database"}, "values": {"sites": {"Ca1": {"Vzz_1e21_V_per_m2": -1.26, "asymmetry": 0.5, "isotope": "43Ca", "quadrupole_coupling_size_MHz": 1.24, "highest_NQR_line_MHz": 0.259}, "Ca2": {"Vzz_1e21_V_per_m2": -1.82, "asymmetry": 0.97, "isotope": "43Ca", "quadrupole_coupling_size_MHz": 1.8, "highest_NQR_line_MHz": 0.346}, "Ag1": {"Vzz_1e21_V_per_m2": -13.6, "asymmetry": 0.6}, "Ag2": {"Vzz_1e21_V_per_m2": 9.94, "asymmetry": 0.69}, "Ag3": {"Vzz_1e21_V_per_m2": -9.87, "asymmetry": 0.97}, "Au": {"Vzz_1e21_V_per_m2": 24.8, "asymmetry": 0.27, "Vzz_axis": "along b", "isotope": "197Au", "quadrupole_coupling_size_MHz": 328, "highest_NQR_line_MHz": 166}}}, "ground_state": {"method": "r²SCAN", "program": "dft", "energy_above_hull_meV_per_atom": 63, "magnetic_order": "none"}, "notes_on_the_results": {"notes": ["By Löwdin's projections in the DFT code, Au's d orbitals hold 9.71 electrons, and dxy + dx²−y² − (dxz + dyz)/2 − dz² is +0.01, with z along the axis of Vzz. These counts move charge from anions to cations, so they compare only between sites with like neighbours, and to about 0.03 electron. A positive imbalance makes Vzz more positive, but uneven p orbitals, which aren't counted, often outweigh it.", "The gradient at Au is less sure than the known error says. Those of linear gold(I) were 11 to 38% too small, and those of square-planar gold(III) up to 1.9 mm/s off, most of all where the measured one is near zero.", "At Ca1, Ca2, Ag1, Ag2 and Ag3, a coarser mesh of k-points may change the gradient by up to a quarter, or by 0.04 × 10²¹ V/m² where it is small.", "Where the asymmetry is near 1, Vzz's sign and axis say little."]}, "run_times": {"this_property": ["r²SCAN single point with electric field gradients (11 atoms, 720 k-points): 48 s on 16 vCPUs (Intel Xeon).", "r²SCAN single point with electric field gradients on a coarser k-mesh as a check (11 atoms, 336 k-points): 98 s on 4 vCPUs (Intel Xeon).", "r²SCAN single point (11 atoms, 336 k-points): 22 s on 16 vCPUs (AMD EPYC).", "Together these used 25 vCPU-minutes."]}}